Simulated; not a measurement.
{"formula": "C14H18CoN12O8", "space_group": "P-1", "property": "relaxed structure and formation energy", "method": {"name": "r²SCAN+rVV10", "program": "dft", "known_error": "On molecular and organic crystals with hydrogen in our tests, none with a Hubbard U, it put 14 formation energies 0.1 eV per atom below their measured enthalpies, and made volumes 5% too small, on average. Its competing phases and elements may have used one too. Put on one zero, their energies agreed within 0.13 meV per atom in nine of ten, but about one magnetic run in fifty ended in another state."}, "notes": ["DFT took every step of the relaxation. No distortion of lower symmetry was looked for, except any that an order of spins or orbitals brings, so the crystal may be unstable against one.", "The hull is built from a list of measured and predicted phases of these elements, in the same method. Most of those were relaxed by a learned potential and then loosely by DFT, which in a few left the potential's cell as it was.", "In our tests the cohesive energies of 22 transition metals missed by 0.4 eV per atom on average, and a compound carries its elements' errors in proportion.", "The formation energy leaves out zero-point energy, which matters with so much hydrogen.", "An organic compound can lie far above the hull and still keep, since its bonds change only over high barriers.", "The groups are judged by their atoms' distances, and leave out bonds to metals.", "A label such as C1 counts that element's sites, in the structure's order.", "The formation energy is relative to ferromagnetic fcc Co (lower in r²SCAN+rVV10 than its usual form), graphite, O₂ molecules, N₂ molecules and H₂ molecules.", "Our list of phases has no other structure of this formula, so none was compared.", "Without a U, the gap in r²SCAN+rVV10 of a compound with moments on an open d shell can be several times too narrow.", "r²SCAN+rVV10 can choose the wrong magnetic order, or give one to a crystal that really has none."], "caution": "Some of these results are doubtful; see the notes after them.", "values": {"formation_energy_eV_per_atom": -0.315, "energy_above_hull_meV_per_atom": 236, "cohesive_energy_eV_per_atom": 4.75, "band_gap_eV": 1.48, "gap_is_direct": true, "least_direct_gap_eV": 1.48, "density_g_per_cm3": 1.73, "volume_Å3_per_atom": 9.79, "magnetic_order": "ferromagnetic", "kind_of_order_is_decided_in_this_method": false, "net_moment_μB_per_formula_unit": 3.0, "covalent_groups_of_non_metals_per_formula_unit": {"C7H5N6O2": 2, "H2O": 4}, "dimensions_of_bonding": 1, "is_polar": false, "nearest_neighbours_Å": {"O–H": 0.97, "C–H": 1.08, "C–O": 1.26, "N–N": 1.31, "C–N": 1.33, "Co–O": 2.06}, "neighbours": {"Co": "4 O at 2.06 Å and 2 N at 2.12 Å [CoO₄N₂ octahedron]", "C1, C2 and C3": "1 H at 1.08 Å, 1 N at 1.33 to 1.34 Å and 1 C at 1.39 to 1.40 Å (N–C–C 121 to 122°)", "C4": "1 N at 1.33 Å and 2 C at 1.40 and 1.45 Å", "C5": "2 N at 1.33 and 1.35 Å and 1 C at 1.45 Å", "C6": "2 O at 1.26 Å (127° apart) and 1 C at 1.53 Å", "C7": "2 H at 1.09 Å (110° apart), 1 N at 1.45 Å and 1 C at 1.53 Å (N–C–C 113°)", "O1": "2 H at 0.99 and 1.00 Å (109° apart) and 1 Co at 2.06 Å", "O2": "1 C at 1.26 Å", "O3": "1 C at 1.26 Å and 1 Co at 2.06 Å (C–O–Co 132°)", "O4": "2 H at 0.97 Å (106° apart)", "N1": "2 C at 1.33 and 1.34 Å (117° apart) and 1 Co at 2.12 Å", "N2": "2 C at 1.33 Å (117° apart)", "N3 and N4": "1 N at 1.31 to 1.32 Å and 1 C at 1.33 to 1.35 Å (N–N–C 102 to 106°)", "N5": "2 N at 1.32 and 1.33 Å and 1 C at 1.45 Å", "N6": "2 N at 1.31 and 1.33 Å (106° apart)", "H1, H3, H5, H8 and H9": "1 C at 1.08 to 1.09 Å", "H2 and H4": "1 O at 0.99 to 1.00 Å, facing 1 O at 1.61 to 1.74 Å (O–H···O 157 to 176°)", "H6": "1 O at 0.97 Å, facing 1 O at 1.92 Å (O–H···O 169°)", "H7": "1 O at 0.97 Å, facing 1 N at 2.02 Å (O–H···N 170°)"}, "lowest_mixture_of_other_formulas": [{"formula": "NH4CH2O2N", "space_group": "Ibam", "share_of_atoms": 0.623, "formation_energy_eV_per_atom": -0.731, "structure_is_from": "the Materials Project"}, {"formula": "C", "share_of_atoms": 0.2}, {"formula": "N2", "space_group": "P4_2/mnm", "share_of_atoms": 0.113, "formation_energy_eV_per_atom": -0.047, "structure_is_from": "the Materials Project"}, {"formula": "CoCO3", "space_group": "R-3c", "share_of_atoms": 0.038, "formation_energy_eV_per_atom": -1.426, "structure_is_from": "the Materials Project"}, {"formula": "Co3O4", "space_group": "Fd-3m", "share_of_atoms": 0.026, "formation_energy_eV_per_atom": -1.409, "structure_is_from": "the Materials Project"}], "energy_above_that_mixture_meV_per_atom": 236}, "structure": {"cell": {"a": 7.023, "b": 8.617, "c": 9.116, "alpha": 71.99, "beta": 81.67, "gamma": 88.61}, "sites": [["Co", "1a", 0, 0, 0], ["C", "2i", 0.0375, 0.8809, 0.3424], ["C", "2i", 0.0891, 0.7807, 0.4812], ["C", "2i", 0.1625, 0.6998, 0.2191], ["C", "2i", 0.209, 0.5982, 0.3607], ["C", "2i", 0.2947, 0.4403, 0.3732], ["C", "2i", 0.3247, 0.8606, 0.8216], ["C", "2i", 0.4622, 0.1159, 0.2464], ["O", "2i", 0.1118, 0.1956, 0.0468], ["O", "2i", 0.23, 0.7429, 0.8127], ["O", "2i", 0.2634, 0.9692, 0.881], ["O", "2i", 0.3026, 0.4136, 0.8086], ["N", "2i", 0.0753, 0.8406, 0.211], ["N", "2i", 0.1735, 0.6389, 0.4917], ["N", "2i", 0.3197, 0.3731, 0.2587], ["N", "2i", 0.3532, 0.3421, 0.505], ["N", "2i", 0.395, 0.2322, 0.3264], ["N", "2i", 0.4175, 0.2107, 0.4734], ["H", "2i", 0.0369, 0.006, 0.6657], ["H", "2i", 0.0028, 0.2437, 0.0975], ["H", "2i", 0.0603, 0.8122, 0.5884], ["H", "2i", 0.1808, 0.2828, 0.9559], ["H", "2i", 0.1946, 0.6663, 0.113], ["H", "2i", 0.28, 0.5286, 0.795], ["H", "2i", 0.3068, 0.3995, 0.7062], ["H", "2i", 0.3747, 0.1281, 0.1541], ["H", "2i", 0.4429, -0.0058, 0.3306]], "relaxed_in": "r²SCAN+rVV10", "before_relaxation": {"source": "a measured one from the Crystallography Open Database", "space_group": "P-1", "cell": {"a": 7.252, "b": 8.782, "c": 9.238, "alpha": 72.22, "beta": 82.39, "gamma": 86.36}, "sites": [["Co", "1a", 0, 0, 0], ["C", "2i", 0.05, 0.8733, 0.345], ["C", "2i", 0.0981, 0.7727, 0.48], ["C", "2i", 0.1704, 0.6964, 0.2226], ["C", "2i", 0.2158, 0.5936, 0.361], ["C", "2i", 0.3006, 0.4331, 0.3705], ["C", "2i", 0.3217, 0.8594, 0.8271], ["C", "2i", 0.4741, 0.1174, 0.237], ["O", "2i", 0.1036, 0.1931, 0.0503], ["O", "2i", 0.2361, 0.746, 0.8172], ["O", "2i", 0.2568, 0.9664, 0.8865], ["O", "2i", 0.29, 0.4098, 0.8152], ["N", "2i", 0.0855, 0.8378, 0.2132], ["N", "2i", 0.181, 0.6302, 0.4914], ["N", "2i", 0.3322, 0.3745, 0.2542], ["N", "2i", 0.3522, 0.332, 0.5027], ["N", "2i", 0.4059, 0.2309, 0.3193], ["N", "2i", 0.4192, 0.2026, 0.4667], ["H", "2i", 0.0097, 0.0297, 0.6553], ["H", "2i", 0.0197, 0.2505, 0.083], ["H", "2i", 0.072, 0.8048, 0.5677], ["H", "2i", 0.1729, 0.2622, 0.9844], ["H", "2i", 0.1999, 0.6658, 0.1342], ["H", "2i", 0.2812, 0.5149, 0.8064], ["H", "2i", 0.3149, 0.4031, 0.7216], ["H", "2i", 0.4006, 0.1299, 0.1535], ["H", "2i", 0.4583, 0.0095, 0.3056]]}}, "measured": ["Measured at 291 K: a = 7.252 Å, b = 8.782 Å, c = 9.238 Å, α = 72.22°, β = 82.39° and γ = 86.36° (Yang et al., Journal of Solid State Chemistry, 2012; COD 1563041). The relaxed volume is 6.5% smaller. In the measured cell, the relaxed fractional coordinates put every atom but H within 0.12 Å of its measured place, and every H within 0.29 Å. A measured place of H is often rough, above all where it was found with X-rays, which hardly see H and put it too near the atom that it is bonded to."], "notes_on_the_results": {"notes": ["Its volume ends 7% smaller than in the measured structure from which it began. The calculation leaves out thermal and zero-point expansion.", "The strongest bonds, judged by their lengths, form chains and separate H₂O groups, and the shortest contact between those is O–H at 1.61 Å. Between atoms other than H it is O–O at 2.61 Å.", "The magnetic order is undecided, since the lowest states are too close to rank with confidence. The spins lie 7.0 Å or more apart and hardly couple, so they would be paramagnetic at all but the lowest temperatures.", "The band gap is direct, at the zone-boundary point k = (0.5, 0, 0.5). Both edges of the gap belong to the minority spin. The valence bands are as high at the zone-boundary point k = (0.5, 0, 0), to within 0.01 eV. Here k is in the reciprocal axes of the conventional cell."]}, "run_times": {"relaxation_and_ground_state": ["The learned potential PET-OMat, first guess at the structure, which DFT may not use (53 atoms): 16 s on 4 vCPUs (Intel Xeon).", "r²SCAN+rVV10 single point, 30 runs: from 11 s (53 atoms, 24 k-points, light settings) to 43 s (106 atoms, 12 k-points, spin-polarised, light settings) on 16 vCPUs (AMD EPYC), summing to 12 min.", "r²SCAN+rVV10 relaxation, 10 runs (spin-polarised): from 28 s (53 atoms, 24 k-points, 2 steps) to 3.8 min (53 atoms, 24 k-points, 18 steps) on 16 vCPUs (AMD EPYC), summing to 18 min.", "r²SCAN+rVV10 single point with band energies, 2 runs (53 atoms, 96 k-points, spin-polarised): 82 s (bands at 22 k-points) and 1.9 min (bands at 95 k-points) on 16 vCPUs (AMD EPYC).", "Together these used 8.9 vCPU-hours."]}}